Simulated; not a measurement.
{"formula": "PdPt4Zn", "space_group": "P-1", "property": "plasma frequency and Fermi velocity", "method": {"name": "r²SCAN", "program": "The DFT code and BoltzTraP2 26.3.1", "known_error": "In our tests on 28 metals, its plasma frequencies missed the measured ones by 13% in the median and were mostly too high, most of all in the magnets Fe and FeSn, at 1.7 and 2.6 times the measured."}, "notes": ["BoltzTraP2 interpolated the bands from 14450 irreducible k-points. The sums over the Fermi surface are at 300 K, without spin–orbit coupling. The plasma frequency is Drude's, unscreened. All electrons are taken to have one mean free path λ, which isn't calculated. Correlations that make electrons heavier are left out."], "structure": {"cell": {"a": 4.765, "b": 4.812, "c": 8.289, "alpha": 90.56, "beta": 106.62, "gamma": 99.69}, "sites": [["Pd", "2i", 0.2497, 0.1237, 0.4575], ["Pt", "2i", 0.237, 0.6219, 0.2813], ["Pt", "2i", 0.2481, 0.1309, 0.1232], ["Pt", "2i", 0.252, 0.6235, 0.6278], ["Pt", "2i", 0.2629, 0.1359, 0.7979], ["Zn", "2i", 0.2503, 0.6346, 0.9552]], "relaxed_in": "r²SCAN", "starting_structure": "a calculated one from the Alexandria database"}, "values": {"plasma_frequency_eV": 3.65, "rms_fermi_velocity_1e5_m_per_s": 2.72, "resistivity_times_mean_free_path_1e-16_ohm_m2": 11.5, "lowest_plasma_frequency_eV": 3.23, "highest_plasma_frequency_eV": 3.98, "resistivity_times_mean_free_path_along_best_axis_1e-16_ohm_m2": 10.1, "resistivity_times_mean_free_path_along_worst_axis_1e-16_ohm_m2": 13.4}, "ground_state": {"method": "r²SCAN", "program": "dft", "energy_above_hull_meV_per_atom": 56, "magnetic_order": "none"}, "notes_on_the_results": {"notes": ["The plasma frequency is 3.98 eV at 10° from c, 3.70 at 11° from the normal to the ac plane and 3.23 at 12° from a, with a root mean square of 3.65. On their own k-mesh, these sums have 1.03 states per eV and atom at the Fermi level.", "The resistivity times λ is 10.1 × 10⁻¹⁶ Ω m² at 2° from c, 11.5 at 15° from the normal to the ac plane and 13.4 at 21° from a, with a harmonic mean of 11.5."]}, "run_times": {"this_property": ["r²SCAN single point with band energies, 30 runs (12 atoms, 256 k-points): from 17 s (bands at 320 k-points) to 70 s (bands at 903 k-points) on 16 vCPUs, summing to 18 min.", "BoltzTraP2, band interpolation and Boltzmann transport, 3 runs (12 atoms): from 6 s (9 bands, 226 irreducible k-points) to 25 s (10 bands, 1,806 irreducible k-points) on 4 vCPUs (AMD EPYC), summing to 41 s.", "BoltzTraP2, band interpolation and Boltzmann transport, 2 runs (12 atoms, 10 bands): 58 s (4,932 irreducible k-points) and 9.6 min (14,450 irreducible k-points) on 32 vCPUs.", "Together these used 11 vCPU-hours."]}}